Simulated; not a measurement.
{"formula": "ErCoC2", "space_group": "Amm2", "property": "vacancy", "of": {"defect": "Er vacancy", "charge": 0}, "method": {"name": "r²SCAN supercell, relaxed in a fixed cell", "program": "our DFT code", "known_error": "In 25 pure metals the vacancy's energy was 0.3 eV from the measured one on average and up to 1.1 eV off; no alloy or metallic compound was checked, and of magnetic compounds only two oxides, whose O vacancies were 0.3 and 0.9 eV too high."}, "notes": ["It is in a supercell of 72 atoms that repeats every 9.8 Å.", "The 4f electrons of Er are held in the core, so their moments are left out, and their number can't change beside a vacancy.", "In the compound the chemical potential of Er is at most its element's, and wherever it is lower, the vacancy costs less by as much.", "The remaining notes are on the crystal's structure and ground state.", "Er is calculated as trivalent, with its 4f electrons held in the core, so their moment and levels are left out. Its PAW file is pslibrary's, regenerated with an added f projector that was set by agreement with VASP."], "structure": {"cell": {"a": 3.499, "b": 4.456, "c": 5.933}, "sites": [["Er", "2a", 0, 0, 0], ["Co", "2b", 0.5, 0, 0.3842], ["C", "4e", 0.5, 0.1544, 0.693]], "relaxed_in": "r²SCAN", "starting_structure": "a calculated one from the Materials Project"}, "values": {"formation_energy_with_its_atom_put_in_its_element_eV": 5.1, "the_same_with_no_atom_moved_eV": 5.39, "element_as": "hcp Er (space group P6_3/mmc; taken without spin, though weak 5d moments would lower that metal by about 20 meV per atom in r²SCAN with 4f frozen)", "change_of_net_moment_without_4f_moments_muB": 0.0}, "ground_state": {"method": "r²SCAN", "program": "our DFT code", "energy_above_hull_meV_per_atom": 0, "magnetic_order_without_4f_moments": "none"}, "notes_on_the_results": {"notes": ["Relaxing moves the nearest atoms: 8 C by 0.06 Å outwards on average; 6 Co by under 0.01 Å on average.", "Some of its spins oppose each other, with up to 0.8 μB on one atom.", "A learned potential (PET-OMat) gave DFT its first guess, and found no other low minimum by pushing the atoms around this vacancy."]}, "run_times": {"this_property": ["The learned potential PET-OMat, relaxations of a supercell with a vacancy (71 atoms, 1 defect position): 47 s on 16 vCPUs (Intel Xeon).", "Our DFT code, r²SCAN relaxation in a fixed cell, 4 runs (3×3×3 k-mesh): from 2.0 min (71 atoms, 5 steps) to 6.3 min (71 atoms, spin-polarised, 5 steps) on 16 vCPUs (Intel Xeon), summing to 14 min.", "Our DFT code, r²SCAN single point, 5 runs: from 20 s (4 atoms, 3,240 k-points) to 5.1 min (71 atoms, 3×3×3 k-mesh, spin-polarised) on 16 vCPUs (Intel Xeon), summing to 17 min.", "Our DFT code, r²SCAN single point (4 atoms, 486 k-points): 13 s on 4 vCPUs (Intel Xeon).", "Our DFT code, r²SCAN single point (71 atoms, 180 k-points, spin-polarised): 16 min on 32 vCPUs (Intel Xeon).", "Together these used 17 vCPU-hours.", "Its runs, timed or not, include those on the perfect crystal, but not any shared ones behind its element's energy."]}}